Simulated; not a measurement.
{"formula": "HfZrO4", "space_group": "P2_1", "property": "pair of antisites", "of": {"defect": "Hf and Zr on each other's sites", "charge": 0}, "method": {"name": "r²SCAN supercell, relaxed in a fixed cell", "program": "dft", "known_error": "It wasn't checked against measurement; in seven tests a larger cell changed it by up to 0.34 eV, and may change it by more where the two atoms aren't neighbours or leave their sites."}, "notes": ["Two nearby atoms of unlike elements, from among Hf and Zr, were exchanged in a supercell of 96 atoms that repeats every 10.5 Å, and all atoms were relaxed in the fixed cell.", "Only the neutral defect was calculated, though in a crystal with a gap a charged one may cost less.", "The values leave out spin–orbit coupling.", "The remaining notes are on the crystal's structure and ground state.", "The gap in r²SCAN is typically 20 to 30% too narrow, by our tests."], "structure": {"cell": {"a": 5.051, "b": 5.078, "c": 5.267, "beta": 90.03}, "sites": [["Hf", "2a", 0.2324, 0, 0.032], ["Zr", "2a", 0.2341, 0.5011, 0.4687], ["O", "2a", 0.0367, 0.2498, 0.7327], ["O", "2a", 0.0386, 0.7501, 0.7709], ["O", "2a", 0.428, 0.1387, 0.3662], ["O", "2a", 0.4338, 0.6433, 0.133]], "relaxed_in": "r²SCAN", "starting_structure": "an ordered model of a disordered alloy, made by putting other elements into a structure from the Materials Project or the Crystallography Open Database and relaxing it with the learned potential PET-OMat"}, "values": {"energy_to_exchange_two_nearby_atoms_eV": 0.0}, "ground_state": {"method": "r²SCAN", "program": "dft", "energy_above_hull_meV_per_atom": 19, "magnetic_order": "none"}, "notes_on_the_results": {"notes": ["The cheapest pair is Hf–Zr (3.90 Å), whose exchange takes 0.00 eV.", "The mean distance to the atoms that were nearest to each site goes from 2.15 to 2.16 Å with Zr on Hf's site (7 O, which end at 2.03 to 2.26 Å) and from 2.16 to 2.15 Å with Hf on Zr's site (7 O, which end at 2.04 to 2.25 Å).", "The crystal's gap in r²SCAN is 4.59 eV, and the swap leaves no level deep in it, and no free electrons or holes.", "A learned potential (PET-OMat) gave DFT its first guesses, and found no other low minimum by pushing the atoms around this pair, leaving aside any in which it goes back. Also relaxed: Hf–Zr (3.42 Å), at the same energy; Hf–Zr (3.53 Å), at the same energy; Hf–Zr (3.76 Å), at the same energy."]}, "run_times": {"this_property": ["The learned potential PET-OMat, relaxations of a supercell with an antisite pair (96 atoms, 4 defect positions): 44 s on 16 vCPUs (Intel Xeon).", "r²SCAN relaxation in a fixed cell, 5 runs (96 atoms, 6 k-points, 4 steps): 38 to 45 s each on 16 vCPUs (AMD EPYC), summing to 3.4 min.", "r²SCAN single point, 12 runs (96 atoms): from 37 s (6 k-points, spin-polarised) to 94 s (20 k-points) on 16 vCPUs (AMD EPYC), summing to 13 min.", "r²SCAN single point, 2 runs (12 atoms): 8 s (48 k-points) and 15 s (160 k-points) on 4 vCPUs (AMD EPYC).", "Together these used 4.6 vCPU-hours.", "Its runs, timed or not, include those on the perfect crystal."]}}